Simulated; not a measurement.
{"formula": "Rb2KLiBr4", "space_group": "Imma", "property": "band gap", "method": {"name": "HSE06, without phonons or spin–orbit coupling, but for the values that name the coupling", "program": "dft"}, "notes": ["The change that spin–orbit coupling makes to the gap is from HSE06 made self-consistent with it."], "values": {"band_gap_eV": 5.36, "gap_type": "direct", "valence_top_at": "Γ", "conduction_bottom_at": "Γ", "least_direct_gap_eV": 5.36, "band_gap_with_spin_orbit_eV": 5.19, "least_direct_gap_with_spin_orbit_eV": 5.19}, "structure": {"cell": {"a": 9.183, "b": 9.121, "c": 12.868}, "sites": [["Rb", "4a", 0, 0, 0], ["Rb", "4c", 0.25, 0.25, 0.25], ["K", "4d", 0.25, 0.25, 0.75], ["Li", "4b", 0, 0, 0.5], ["Br", "8h", 0, 0.0087, 0.7248], ["Br", "8i", 0.2185, 0.25, 0.5038]], "relaxed_in": "r²SCAN+rVV10", "starting_structure": "a calculated one from the Alexandria database"}, "ground_state": {"method": "r²SCAN+rVV10", "program": "dft", "energy_above_hull_meV_per_atom": 67, "band_gap_eV": 4.73, "magnetic_order": "none"}, "notes_on_the_results": {"on_the_method": {"known_error": "In our tests on ten ionic halides to which it gave 4 to 6 eV, HSE06 was 1.1 to 2.6 eV narrower than the measured band gap."}}, "run_times": {"this_property": ["HSE06 single point with band energies (16 atoms, 2×2×2 k-mesh, bands at 1 k-point): 12 s on 16 vCPUs (Intel Xeon).", "r²SCAN+SOC single point with band energies (16 atoms, 16 k-points, with a search for the band edges over many further k-points): 47 s on 16 vCPUs (Intel Xeon).", "HSE06+SOC single point (16 atoms, 2×2×2 k-mesh): 75 s on 16 vCPUs (Intel Xeon).", "r²SCAN single point, 2 runs (16 atoms): 12 s (16 k-points) and 21 s (72 k-points) on 4 vCPUs (Intel Xeon).", "r²SCAN single point with band energies (16 atoms, 16 k-points, bands at 55 k-points): 16 s on 16 vCPUs (Intel Xeon).", "r²SCAN single point with band energies (16 atoms, 16 k-points, bands at 4 k-points): 13 s on 4 vCPUs (Intel Xeon).", "Together these used 43 vCPU-minutes."]}}